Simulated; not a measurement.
{"formula": "V3Sn", "space_group": "Pm-3n", "property": "magnetic ordering temperature, exchange couplings and magnons", "method": {"name": "r²SCAN linear response, with a classical Monte Carlo", "program": "The DFT code and UppASD 6.0.2"}, "notes": ["The spins are turned slightly, with all the electrons free to relax, and the energy is mapped on E = −Σ J e·e over pairs of unit vectors, so a positive J favours parallel spins.", "The Curie–Weiss temperature is much rougher than an ordering temperature, and can have the wrong sign where couplings compete.", "A coupling's neighbours are the number of such pairs that an atom of its first site has, on average.", "The values leave out spin–orbit coupling.", "The remaining notes are on the crystal's structure and ground state.", "r²SCAN can give a metal moments that are too large, or that the real one lacks, and can choose the wrong order.", "r²SCAN's large moments on V made several metals' volumes over 5% too large in our tests."], "caution": "Some of these results are doubtful; see the notes after them.", "structure": {"cell": {"a": 5.027}, "sites": [["V", "6c", 0.25, 0, 0.5], ["Sn", "2a", 0, 0, 0]], "relaxed_in": "r²SCAN", "starting_structure": "a measured one from the Crystallography Open Database"}, "values": {"neel_temperature_K": 209, "mean_field_temperature_K": 1020, "curie_weiss_temperature_K": -2470, "model_keeps_the_order": true, "magnon_bandwidth_meV": 485, "fastest_magnon_speed_km_per_s": 120, "mean_spins_with_what_they_induce_μB": {"V": 1.67}, "chief_couplings": [{"pair": "V–V", "distance_Å": 2.51, "neighbours": 2, "spins": "opposed", "J_meV": -122.8}, {"pair": "V–V", "distance_Å": 3.08, "neighbours": 6, "spins": "67% opposed", "J_meV": -43.5}, {"pair": "V–V", "distance_Å": 3.08, "neighbours": 2, "spins": "parallel", "J_meV": -17.3}, {"pair": "V–V", "distance_Å": 4.7, "neighbours": 16, "spins": "half opposed", "J_meV": {"from": -5.0, "to": 2.7}}, {"pair": "V–V", "distance_Å": 5.03, "neighbours": 4, "spins": "parallel", "J_meV": -5.6}, {"pair": "V–V", "distance_Å": 5.03, "neighbours": 2, "spins": "parallel", "J_meV": 1.9}, {"pair": "V–V", "distance_Å": 5.62, "neighbours": 8, "spins": "opposed", "J_meV": {"from": -8.1, "to": -0.8}}, {"pair": "V–V", "distance_Å": 7.75, "neighbours": 6, "spins": "parallel", "J_meV": -1.3}, {"pair": "V–V", "distance_Å": 7.75, "neighbours": 6, "spins": "67% opposed", "J_meV": 0.7}, {"pair": "V–V", "distance_Å": 7.75, "neighbours": 12, "spins": "67% opposed", "J_meV": -0.4}]}, "ground_state": {"method": "r²SCAN", "program": "dft", "energy_above_hull_meV_per_atom": 0, "magnetic_order": "antiferromagnetic"}, "notes_on_the_results": {"notes": ["The state that began with all its spins parallel has lost its moments, and lies 55 meV per spin above this order in r²SCAN, which is far less than parallel spins do in the model. So its spins don't follow the model, and none of these values can be relied on.", "In this calculation it has a gap of only 0.08 eV. That is judged on a k-mesh, between whose points so narrow a gap may close.", "All of one atom's couplings add up to: V +342 meV. In such a sum each counts as positive where it favours this order. The model fades them out between 7 and 14 Å, and each sum is of the faded ones, though the chief couplings are given whole. Pairs that the crystal's symmetry relates have different couplings in this order, which no Heisenberg model on a rigid lattice would give. One cause may be that the order strains the cell, so that the pairs' lengths differ from those listed by up to 0.08 Å. The couplings are therefore averaged for all but the magnons, and then add up to: V +263 meV. In the model, parallel spins lie 450 meV per spin above this order, with the structure held.", "In the model this order is stable against every small turn, so no spiral, canting or other order lies lower.", "Couplings that oppose this order cancel 43% of those that favour it. The Monte Carlo's figure is sensitive to errors in that share.", "The magnons are from linear spin-wave theory without anisotropy. The highest magnons lie above this calculation's gap of about 0.08 eV, though the theory assumes that they lie far below the electrons' own excitations. So their bandwidth may be far too high.", "The response is on a k-mesh of 256 points, with a smearing of 0.05 eV. The DFT code warned that this smearing is too wide for a gap on that mesh, so the couplings may be far from those at 0 K. The DFT code warned that this mesh is coarse for partly filled bands, so the couplings may be far off.", "The remaining notes are on the crystal's structure and ground state.", "In its magnetic order, a distortion strains the crystal by up to 0.3% and shifts atoms by up to 0.04 Å, which is averaged out in the structure that is given."]}, "run_times": {"this_property": ["r²SCAN single point (8 atoms, 108 k-points, spin-polarised, light settings): 23 s on 4 vCPUs (Intel Xeon).", "r²SCAN single point with exchange couplings (8 atoms, 256 k-points, spin-polarised): 1.7 min on 16 vCPUs (Intel Xeon).", "UppASD, classical Heisenberg Monte Carlo temperature scan with the model's ground state and spin waves (6 spins and 1,554 couplings per cell, supercells of some thousands of spins): 5.3 min on 2 vCPUs (AMD EPYC).", "Together these used 39 vCPU-minutes."]}}